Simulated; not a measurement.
{"material": "amorphous Sn₇₄Zn₁₇Ge₉ oxide", "family": "amorphous oxide semiconductors", "design": {"base": "Sn", "second": "Zn", "second_percent": 17, "third": "Ge", "third_percent": 9, "fourth": null, "fourth_percent": 0}, "nominal_atomic_percent": {"Ge": 3.18, "O": 64.66, "Sn": 26.15, "Zn": 6.01}, "method": "One cell of this glass, which learned potentials quenched from the melt and DFT then relaxed. One cell's values scatter about the glass's. Springs kept the hot anions from pairing. So fast a quench leaves more disorder than a real glass has, and the composition may really crystallise or unmix. VASP then calculated the cells in r²SCAN+rVV10 at one k-point, without spin. A cell counts as relaxed if no force is over 0.15 eV/Å. A learned potential proposes how the ions follow a strain or a field, and directions in which it slides are pinned. That can leave one cell's modulus a fifth too high. The moduli are Voigt's averages, an upper bound. Neighbours are counted within 1.32 times the cation's usual distance to its three nearest anions, and their means are over the cations. The mean bond length averages each kind of bond's median. The formation energy is from the elements' crystals and molecules, whose runs had their own cutoff and k-meshes, with no correction. The electrons' responses are plain r²SCAN's. The spectrum is of independent electrons on a finer mesh, with the empty bands raised by HSE06's shift. Tauc's line is fitted where α is 30,000 to 200,000 per cm, and no gap is given where it ends well below the cells' lowest transitions. The index is at 633 nm, from ε∞ in a finite field, with that spectrum's dispersion.", "check_against_measurements": {"summary": "Against measurements on dense films and bulk glasses of oxides and oxynitrides, this method's mean error, and its root-mean-square error in a change, were: density 1% low and 5% (45 cases); Young's modulus 18% low and 21% (29 cases); index 1% high and 3% (34 cases); dielectric constant κ 3% low and 37% (76 cases); Tauc gap 13% low and 23% (31 cases, and 1 with no value). Over amorphous materials of all sorts, they were 1% high and 2% for 50 bond lengths, and 1% high and 13% for 53 coordination numbers. No formation energy or thermal conductivity was compared.", "properties": {"density": {"bar": "met", "least_change_taken_as_resolved": "12%"}, "Young's modulus": {"bar": "missed, with an error in a change of 21% (23% among films), against a bar of 11% and 64% for predicting no change", "least_change_taken_as_resolved": "26%"}, "refractive index": {"bar": "missed, with an error in a change of 4.1% among films, against a bar of 3.5% and 19% for predicting no change", "least_change_taken_as_resolved": "7%"}, "dielectric constant κ": {"bar": "missed, with an error in a change of 37% (45% among films), against a bar of 15% and 90% for predicting no change", "least_change_taken_as_resolved": "57%"}, "mean bond length": {"bar": "missed, with an error in a change of 2.7% among films, against a bar of 2% and 22% for predicting no change", "least_change_taken_as_resolved": "4%"}, "mean coordination number": {"bar": "missed, with an error in a change of 13% (15% among films), against a bar of 10% and 69% for predicting no change", "least_change_taken_as_resolved": "17%"}}}, "atoms_in_the_cell": {"Ge": 3, "O": 64, "Sn": 26, "Zn": 6}, "density_g_per_cm3": 6.339, "youngs_modulus_gpa": 103.766, "mean_coordination": 5.514, "mean_bond_length_angstrom": 2.041, "formation_energy_ev_per_atom": -1.707, "bulk_modulus_gpa": 114.053, "shear_modulus_gpa": 38.478, "failures": [], "structure_from_the_learned_potential": {"cubic_cell_side_angstrom": 10.749, "positions_angstrom": {"Ge": [[8.202, 1.583, 6.468], [2.967, 1.964, 8.999], [0.365, 3.869, 5.378]], "O": [[0.238, 9.821, 0.458], [0.496, 10.283, 6.098], [9.572, 2.622, 6.817], [6.349, 7.97, 1.716], [8.184, 9.872, 10.298], [8.924, 2.945, 0.66], [7.332, 2.217, 9.511], [0.835, 1.838, 1.642], [0.279, 7.031, 3.235], [6.39, 0.611, 1.222], [1.635, 1.338, 7.702], [10.688, 10.093, 3.637], [4.307, 3.415, 5.583], [1.601, 5.057, 4.803], [3.298, 4.251, 0.459], [10.016, 1.131, 9.586], [6.4, 4.862, 8.928], [5.503, 0.384, 4.535], [9.166, 7.977, 1.858], [1.331, 5.792, 9.464], [8.005, 5.641, 0.947], [4.678, 7.416, 7.819], [3.758, 1.152, 1.783], [4.423, 2.222, 10.172], [7.679, 9.634, 3.862], [8.793, 4.154, 3.116], [6.51, 7.534, 9.609], [1.506, 7.515, 0.924], [6.462, 5.196, 6.365], [9.559, 4.331, 9.047], [1.083, 3.852, 7.042], [8.76, 1.003, 2.196], [9.548, 7.987, 5.419], [8.534, 6.592, 7.445], [3.997, 9.241, 0.704], [4.229, 1.923, 7.652], [4.565, 8.286, 3.837], [6.161, 2.76, 2.961], [1.635, 3.003, 9.605], [0.104, 9.104, 8.439], [5.41, 5.621, 3.556], [3.589, 6.055, 6.02], [8.512, 10.645, 6.99], [8.468, 1.169, 4.762], [9.566, 7.299, 10.133], [7.877, 6.345, 3.696], [2.58, 8.546, 8.796], [3.297, 3.445, 3.041], [0.253, 2.643, 4.172], [2.099, 8.103, 5.275], [2.914, 6.126, 2.635], [5.264, 10.112, 9.301], [3.418, 10.013, 6.329], [6.221, 7.859, 5.8], [6.603, 2.217, 6.582], [9.954, 5.195, 5.358], [0.778, 6.606, 7.179], [2.626, 0.368, 9.798], [3.912, 4.528, 8.396], [2.579, 1.087, 4.619], [0.2, 4.755, 1.571], [3.94, 6.781, 0.071], [2.208, 9.296, 2.77], [5.991, 4.174, 0.795]], "Sn": [[0.459, 6.891, 5.202], [9.538, 5.997, 2.332], [4.623, 0.308, 0.158], [0.282, 8.814, 2.108], [10.125, 6.234, 8.623], [6.977, 0.835, 3.264], [6.582, 6.735, 7.721], [7.803, 4.054, 10.19], [6.863, 4.652, 2.631], [1.728, 10.077, 7.784], [4.259, 1.333, 5.681], [9.988, 2.695, 2.366], [3.565, 7.901, 2.053], [2.342, 5.423, 7.652], [0.022, 2.642, 8.454], [1.802, 10.018, 4.613], [6.591, 7.943, 3.713], [4.147, 8.054, 5.894], [3.622, 4.947, 4.261], [4.482, 2.973, 1.488], [8.169, 1.04, 0.169], [5.455, 3.706, 7.299], [1.895, 5.537, 0.793], [9.323, 9.925, 5.16], [4.443, 8.344, 9.622], [7.844, 7.995, 0.312]], "Zn": [[0.954, 8.388, 10.026], [9.307, 10.107, 8.735], [4.756, 5.15, 10.178], [8.173, 5.772, 5.591], [2.195, 1.858, 2.924], [0.946, 0.782, 0.076]]}}, "structure_relaxed_by_dft": {"cubic_cell_side_angstrom": 10.734, "positions_angstrom": {"Ge": [[8.208, 1.6, 6.446], [2.972, 1.972, 8.982], [0.351, 3.843, 5.401]], "O": [[0.249, 9.814, 0.452], [0.501, 10.289, 6.084], [9.6, 2.632, 6.782], [6.324, 7.958, 1.731], [8.163, 9.85, 10.281], [8.895, 2.951, 0.662], [7.323, 2.213, 9.472], [0.827, 1.861, 1.627], [0.275, 7.017, 3.234], [6.378, 0.613, 1.209], [1.632, 1.346, 7.689], [10.676, 10.079, 3.619], [4.291, 3.405, 5.572], [1.59, 5.036, 4.806], [3.289, 4.235, 0.463], [9.991, 1.129, 9.564], [6.384, 4.858, 8.906], [5.506, 0.382, 4.53], [9.151, 7.975, 1.859], [1.329, 5.778, 9.457], [7.985, 5.651, 0.939], [4.65, 7.368, 7.816], [3.738, 1.14, 1.774], [4.428, 2.223, 10.15], [7.67, 9.626, 3.854], [8.767, 4.146, 3.121], [6.502, 7.53, 9.59], [1.494, 7.492, 0.916], [6.43, 5.196, 6.347], [9.54, 4.322, 9.036], [1.094, 3.866, 7.063], [8.754, 0.993, 2.179], [9.535, 7.988, 5.405], [8.52, 6.576, 7.439], [3.99, 9.226, 0.699], [4.244, 1.903, 7.641], [4.566, 8.269, 3.849], [6.165, 2.753, 2.96], [1.626, 2.974, 9.635], [0.099, 9.083, 8.41], [5.397, 5.608, 3.556], [3.581, 6.053, 6.008], [8.511, 10.649, 6.975], [8.469, 1.185, 4.736], [9.556, 7.289, 10.125], [7.865, 6.338, 3.694], [2.576, 8.515, 8.764], [3.301, 3.438, 3.035], [0.258, 2.635, 4.164], [2.091, 8.102, 5.292], [2.906, 6.123, 2.643], [5.259, 10.094, 9.267], [3.439, 10.006, 6.332], [6.22, 7.878, 5.824], [6.618, 2.249, 6.559], [9.933, 5.182, 5.36], [0.77, 6.609, 7.172], [2.63, 0.36, 9.772], [3.885, 4.484, 8.383], [2.58, 1.082, 4.606], [0.18, 4.749, 1.569], [3.946, 6.763, 0.076], [2.221, 9.255, 2.772], [5.986, 4.16, 0.789]], "Sn": [[0.455, 6.874, 5.199], [9.513, 5.995, 2.337], [4.609, 0.304, 0.144], [0.294, 8.795, 2.094], [10.113, 6.224, 8.613], [6.972, 0.835, 3.248], [6.572, 6.732, 7.704], [7.779, 4.049, 10.169], [6.844, 4.65, 2.621], [1.725, 10.064, 7.774], [4.252, 1.322, 5.674], [9.962, 2.694, 2.366], [3.598, 7.879, 2.049], [2.352, 5.451, 7.651], [0.028, 2.648, 8.455], [1.798, 10.004, 4.595], [6.59, 7.937, 3.733], [4.139, 8.051, 5.897], [3.603, 4.939, 4.257], [4.473, 2.957, 1.482], [8.157, 1.039, 0.155], [5.44, 3.697, 7.285], [1.885, 5.52, 0.803], [9.319, 9.926, 5.146], [4.438, 8.326, 9.607], [7.826, 7.976, 0.318]], "Zn": [[0.946, 8.365, 10.002], [9.288, 10.086, 8.717], [4.741, 5.129, 10.158], [8.147, 5.707, 5.586], [2.167, 1.879, 2.927], [0.955, 0.795, 0.075]]}}, "run_times": ["melt and quench on the learned potential PET-MAD-S 1.6 (with VASP's single points, to correct its pressure), 6 runs (99 to 102 atoms): 2,893 to 5,409 s each on 16 vCPUs (AMD EPYC).", "r²SCAN+rVV10 relaxation in VASP, 6 runs (99 to 102 atoms): 676 to 1,903 s each on 16 vCPUs (AMD EPYC, Intel Xeon).", "r²SCAN response to a field in VASP, 4 runs (99 atoms): 1,748 to 3,872 s each on 16 vCPUs (AMD EPYC, Intel Xeon).", "r²SCAN+rVV10 force constants in VASP, 4 runs (99 atoms): 1,862 to 2,321 s each on 16 vCPUs (AMD EPYC, Intel Xeon).", "r²SCAN+rVV10 elastic constants in VASP, 6 runs (99 to 102 atoms): 2,261 to 3,984 s each on 16 vCPUs (AMD EPYC, Intel Xeon).", "HSE06 levels in VASP, 4 runs (99 atoms): 287 to 420 s each on 16 vCPUs (AMD EPYC).", "r²SCAN optical spectrum in VASP, 4 runs (99 atoms): 1,324 to 2,329 s each on 16 vCPUs (AMD EPYC, Intel Xeon)."]}